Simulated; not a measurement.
{"formula": "LiBrO4·3H2O", "space_group": "P6_3mc", "property": "electric field gradients and quadrupole couplings", "method": {"name": "r²SCAN+rVV10", "program": "dft", "known_error": "In our tests on 74 crystals, 83 quadrupole couplings of various elements lay typically 10% from the measured ones, and within 25% four times in five, though small ones can be far off."}, "notes": ["The gradients are for atoms at rest. Vzz is the tensor's principal value of largest size. A coupling is the size of eQVzz/h, for the isotope's tabulated quadrupole moment Q (Stone, IAEA, INDC(NDS)-0833, 2021). A site's number counts its element's sites in the structure's order.", "Our tests had no ²H. Where water or a CH₃, NH₃ or NH₄ group turns, a measured coupling is an average, and can be far smaller.", "The remaining notes are on the crystal's structure and ground state.", "The gap in r²SCAN+rVV10 is typically 20 to 30% too narrow, by our tests."], "structure": {"cell": {"a": 7.719, "c": 5.309}, "sites": [["Li", "2a", 0, 0, 0], ["H", "12d", 0.0652, 0.3301, 0.2463], ["Br", "2b", "1/3", "2/3", 0.7861], ["O", "2b", "1/3", "2/3", 0.0908], ["O", "6c", 0.1209, 0.8791, 0.2498], ["O", "6c", 0.4475, 0.5525, 0.6802]], "relaxed_in": "r²SCAN+rVV10", "starting_structure": "a measured one from the Crystallography Open Database"}, "values": {"sites": {"Li": {"Vzz_1e21_V_per_m2": 0.023, "asymmetry": 0.0, "isotope": "7Li", "quadrupole_coupling_size_MHz": 0.023, "highest_NQR_line_MHz": 0.011}, "H": {"Vzz_1e21_V_per_m2": 3.91, "asymmetry": 0.12, "isotope": "2H", "quadrupole_coupling_size_MHz": 0.27, "highest_NQR_line_MHz": 0.211}, "Br": {"Vzz_1e21_V_per_m2": -0.51, "asymmetry": 0.0, "Vzz_axis": "along c (towards a neighbouring O)", "isotope": "79Br", "quadrupole_coupling_size_MHz": 3.79, "highest_NQR_line_MHz": 1.89}, "O1": {"Vzz_1e21_V_per_m2": 22.4, "asymmetry": 0.0, "isotope": "17O", "quadrupole_coupling_size_MHz": 13.9, "highest_NQR_line_MHz": 4.16}, "O2": {"Vzz_1e21_V_per_m2": -14.5, "asymmetry": 0.8, "isotope": "17O", "quadrupole_coupling_size_MHz": 8.97, "highest_NQR_line_MHz": 2.45}, "O3": {"Vzz_1e21_V_per_m2": 22.3, "asymmetry": 0.07, "isotope": "17O", "quadrupole_coupling_size_MHz": 13.8, "highest_NQR_line_MHz": 4.13}}}, "ground_state": {"method": "r²SCAN+rVV10", "program": "dft", "energy_above_hull_meV_per_atom": 93, "magnetic_order": "none"}, "notes_on_the_results": {"notes": ["By Löwdin's projections, Br's p orbital along the axis of Vzz holds 0.97 electrons, and the two across it 0.98 each on average. These counts move charge from anions to cations, so they compare only between sites with like neighbours, and to about 0.03 electron. In our tests an imbalance of under 0.2 electron followed the gradient poorly.", "The remaining notes are on the crystal's structure and ground state.", "Its volume ends 7% smaller than in the measured structure from which it began. The calculation leaves out thermal and zero-point expansion."]}, "run_times": {"this_property": ["r²SCAN+rVV10 single point with electric field gradients (30 atoms, 175 k-points): 13 s on 16 vCPUs (AMD EPYC).", "r²SCAN+rVV10 single point (30 atoms, 175 k-points): 14 s on 16 vCPUs (AMD EPYC).", "Together these used 7.2 vCPU-minutes."]}}